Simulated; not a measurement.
{"formula": "Cs2B12H12", "space_group": "Fm-3", "property": "dielectric response", "method": {"name": "r²SCAN perturbation theory, at 0 K", "program": "dft", "known_error": "In our tests against measurements, in r²SCAN, electronic permittivities of main-group and closed-shell compounds were typically 4% too high (65 crystals), and static ones under 20 were 4% off (85, mostly measured at room temperature)."}, "notes": ["Harmonic stretches of bonds to H lie several per cent above the real ones.", "The indices and the reflectance, at normal incidence, hold well below the gap and above the vibrations, and the polarisability is by Clausius and Mossotti's relation.", "Tensors have x along a and y in the plane of a and b, and a Born tensor is that of the atom at its site's listed position, with a row for each direction of the field.", "The listed frequencies are harmonic, at Γ and transverse, with each degenerate set given once. Stability away from Γ wasn't calculated.", "The remaining notes are on the crystal's structure and ground state.", "The gap in r²SCAN is typically 20 to 30% too narrow, by our tests."], "values": {"static_permittivity": 3.75, "electronic_permittivity": 2.44, "ionic_permittivity": 1.31, "refractive_index": 1.56, "principal_refractive_indices": [1.562, 1.562, 1.562], "birefringence": 0.0, "reflectance_below_the_gap": 0.048, "electronic_polarisability_Å3_per_formula_unit": 27.7, "static_permittivity_tensor": [[3.75, 0, 0], [0, 3.75, 0], [0, 0, 3.75]], "electronic_permittivity_tensor": [[2.44, 0, 0], [0, 2.44, 0], [0, 0, 2.44]], "born_charges_e": [{"site": "Cs", "mean": 1.32}, {"site": "B", "mean": 0.06, "tensor": [[-0.14, 0, 0], [0, 0.08, 0.27], [0, 0.16, 0.25]]}, {"site": "H", "mean": -0.28, "tensor": [[-0.14, 0, 0], [0, -0.26, -0.27], [0, -0.21, -0.44]]}], "infrared_active_frequencies_cm-1": [89, 546, 727, 767, 774, 884, 950, 1088, 2540, 2553], "permittivity_that_each_adds": [1.26, 0.0, 0.0, 0.0, 0.0, 0.0, 0.0, 0.01, 0.0, 0.03], "other_optical_frequencies_cm-1": [56, 118, 559, 591, 596, 682, 692, 762, 772, 786, 796, 913, 939, 948, 960, 982, 996, 998, 2550, 2552, 2587], "highest_polar_longitudinal_frequency_cm-1": 2570}, "structure": {"cell": {"a": 11.272}, "sites": [["Cs", "8c", 0.25, 0.25, 0.25], ["B", "48h", 0, 0.0787, 0.1275], ["H", "48h", 0, 0.1338, 0.2184]], "relaxed_in": "r²SCAN", "starting_structure": "a measured one from the Crystallography Open Database"}, "ground_state": {"method": "r²SCAN", "program": "dft", "energy_above_hull_meV_per_atom": 0, "magnetic_order": "none"}, "notes_on_the_results": {"notes": ["Of the 1.31 that the ions add to the mean permittivity, 1.26 comes from the vibration at 89 cm⁻¹ (kinetic energy 60% B and 35% Cs). The polar vibrations' mean frequency, weighted by what each adds and taken over inverse squares, is 91 cm⁻¹.", "The lowest optical vibration's kinetic energy is 100% Cs, and the highest one's 90% H.", "The structure's symmetry forbids piezoelectricity."]}, "run_times": {"this_property": ["r²SCAN DFPT Γ-point phonons, permittivity and Born charges with their ground state (26 atoms, 3×3×3 k-mesh, further k-points of its own for the field's response): 24 s on 16 vCPUs (Intel Xeon)."]}}